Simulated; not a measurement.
{"formula": "YNi2Ge2", "space_group": "I4/mmm", "property": "dilute substitutional solute", "of": {"solute": "Ga"}, "method": {"name": "r²SCAN supercell, relaxed in a fixed cell and corrected for its strain", "program": "dft", "known_error": "In pure non-magnetic metals, plain r²SCAN missed 22 measured heats of solution by 0.13 eV on average and up to 0.5, 32 changes of volume by 0.6 Å³ and up to 3.8, with transition metals' the worst, and 18 bindings with a vacancy by 0.07 eV and up to 0.2, and all three heats at saturation were 0.3 to 0.7 eV too high; no compound was checked."}, "notes": ["One atom of Ga took the place of one of Ge or Ni or Y in a supercell of 60 atoms that repeats every 9.9 Å, and the atoms were relaxed in the fixed cell. Each of three unlike sites was calculated."], "caution": "Some of these results are doubtful; see the notes after them.", "values": {"replaces": "Ge", "heat_of_solution_from_its_element_eV": -0.65, "chemical_potential_of_the_replaced_atom_for_that_heat_from_its_element_eV": -0.95, "heat_of_solution_at_saturation_eV": 0.29, "change_of_volume_Å3_per_solute_atom": 0.2}, "structure": {"cell": {"a": 4.042, "c": 9.736}, "sites": [["Y", "2a", 0, 0, 0], ["Ni", "4d", 0, 0.5, 0.25], ["Ge", "4e", 0, 0, 0.3703]], "relaxed_in": "r²SCAN", "starting_structure": "a calculated one from the Materials Project"}, "ground_state": {"method": "r²SCAN", "program": "dft", "energy_above_hull_meV_per_atom": 0, "magnetic_order": "none"}, "notes_on_the_results": {"notes": ["Its heat of solution on Ge is −0.65 eV, counted from α-Ga (space group Cmce), so dissolving it gives off heat. That is for the growth of the host that favours the solute most, with a chemical potential, counted from the element at 0 K, of −0.95 eV for Ge, in equilibrium with solid YNi₃Ge₂ from Alexandria and solid YNiGe from the Materials Project. The heat would be 0.13 eV on Ni and 1.74 eV on Y, in the growth that favours each. So those differences needn't be site preferences. The Ga prefers the site of Ge to that of Ni by 1.25 eV where the host is grown poorest in Ge, the site of Ni to that of Ge by 0.11 eV where it is poorest in Ni, and the site of Ni to that of Ge by 0.08 eV where it is poorest in Y. At saturation the heat on Ge is 0.29 eV, with chemical potentials, counted from the elements at 0 K, of −0.31 eV for Ga and −0.31 eV for Ge, in equilibrium with solid Y₂Ni₄GaGe₃ from Alexandria. That heat depends on how stable solid Y₂Ni₄GaGe₃ really is, for which only a predicted structure was used. The higher the heat at saturation, the less dissolves.", "With the Ga on Ge, relaxing moves the nearest atoms: 4 Ni by 0.03 Å outwards; 1 Ge by 0.03 Å inwards. The Ga stays on the site, and as nearest neighbours has 4 Ni at 2.35 Å and 1 Ge at 2.51 Å. By the cell's stress and the host's bulk modulus, each atom of Ga would hardly change the crystal's volume, by 0.2 Å³. This state has no moments, and no run started with one on the solute.", "On Ni the Ga would change the volume by +5.1 Å³, and has 4 Ge at 2.48 Å and 4 Ni at 2.82 Å. On Y it would change the volume by +0.8 Å³, ends 0.93 Å off the site, and has 4 Ni at 2.49 Å and 5 Ge at 2.81 to 2.94 Å.", "No site between the atoms was calculated. Each cell was relaxed again after the Ga had been pushed 0.3 Å off its place, so that no symmetry could hold it. That lowered the cell's energy by 0.17 eV for the lone Ga on Y, and the results above are for that form. A lower form may still have been missed. Zero-point motion and the entropy of vibrations are left out."]}, "run_times": {"this_property": ["Choice of a supercell: 2 s on 16 vCPUs (AMD EPYC).", "r²SCAN single point, 3 runs (5 atoms, 2,100 k-points): 44 to 49 s each on 4 vCPUs (AMD EPYC), summing to 2.4 min.", "r²SCAN single point, 8 runs (60 atoms): from 65 s (18 k-points, spin-polarised) to 6.5 min (175 k-points) on 16 vCPUs (AMD EPYC), summing to 28 min.", "r²SCAN relaxation in a fixed cell, 10 runs (60 atoms, 18 k-points): from 40 s (4 steps) to 1.7 min (8 steps) on 16 vCPUs (AMD EPYC), summing to 11 min.", "Together these used 10 vCPU-hours.", "Its runs, timed or not, include those on the perfect crystal, but not any shared ones behind its elements' energies and its competing phases."]}}